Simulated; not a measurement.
{"formula": "La2Mn3IrSi4", "space_group": "P-4m2", "property": "magnetic ground state among collinear orders", "method": {"name": "r²SCAN", "program": "dft", "known_error": "On metals of V to Ni other than oxides and halides in our tests, it told rightly whether a magnet has a net moment or is an antiferromagnet in 82 of 96, made strong magnets' net moments 14% too large on average, and gave moments to 13 of 22 that have no magnetic order. Its competing phases and elements may have used one too. Put on one zero, their energies agreed within 0.13 meV per atom in nine of ten, but about one magnetic run in fifty ended in another state."}, "notes": ["The moments are spins alone, and a site's is that within a sphere whose radius is about 0.4 of its atom's shortest bond.", "A label such as Mn1 counts that element's sites, in the structure's order.", "The values with spin–orbit coupling rest on a further run, with no atom moved and the spins started along c. All the others leave it out.", "The polarisation is averaged over about 0.1 eV.", "Moments that are too large can reverse the polarisation's sign, as they do in iron.", "In our tests r²SCAN made most magnetic metals' net moments too large, a few by over half. A weak moment can be several times too large, and even a large one may not be real."], "caution": "Some of these results are doubtful; see the notes after them.", "values": {"magnetic_order": "ferrimagnetic", "kind_of_order_is_decided_in_this_method": true, "net_moment_μB_per_formula_unit": 3.59, "magnetisation_T": 0.23, "site_moments_μB": {"Mn1": 3.59, "Mn2": -3.56, "Mn3": 3.42, "Ir": 0.1, "Si1": -0.06}, "spin_polarisation_at_fermi_level_percent": 24, "with_spin_orbit": {"sizes_of_spin_moments_μB": {"Mn": {"from": 3.42, "to": 3.59}}, "net_spin_moment_μB_per_formula_unit": 3.6}, "without_it_on_the_same_k_points": {"sizes_of_spin_moments_μB": {"Mn": {"from": 3.43, "to": 3.6}}, "net_spin_moment_μB_per_formula_unit": 3.63}, "list_of_orders": [{"order": "the ground state's order (spins opposed in all of the Mn1–Mn2 pairs at 2.95 Å and all of the Mn2–Mn3 pairs at 5.23 Å)", "energy_meV_per_magnetic_atom": -131}, {"order": "spins opposed in all of the Mn1–Mn2 pairs at 2.95 Å and half of the Mn2–Mn3 pairs at 5.23 Å", "energy_meV_per_magnetic_atom": -110}, {"order": "spins opposed in all of the Mn1–Mn2 pairs at 2.95 Å and none of the Mn2–Mn3 pairs at 5.23 Å", "energy_meV_per_magnetic_atom": -91}, {"order": "parallel spins", "energy_meV_per_magnetic_atom": 0}]}, "structure": {"cell": {"a": 4.171, "c": 10.461}, "sites": [["La", "2g", 0, 0.5, 0.2539], ["Mn", "1a", 0, 0, 0], ["Mn", "1b", 0.5, 0.5, 0], ["Mn", "1c", 0.5, 0.5, 0.5], ["Ir", "1d", 0, 0, 0.5], ["Si", "2g", 0, 0.5, 0.6228], ["Si", "2g", 0, 0.5, 0.8647]], "relaxed_in": "r²SCAN", "starting_structure": "a calculated one, made by putting other elements into a structure from the Materials Project or the Crystallography Open Database and relaxing it with the learned potential PET-OMat"}, "ground_state": {"method": "r²SCAN", "program": "dft", "energy_above_hull_meV_per_atom": 8}, "notes_on_the_results": {"notes": ["By their coarse meshes of k-points, the list's energies can be several meV off.", "Spins are opposed in all of the Mn1–Mn2 pairs at 2.95 Å and in none of the Mn1–Mn1 pairs at 4.17 Å.", "This is the lowest state found from 25 collinear starts. The list's distances and energies, per Mn, are from rougher runs with fewer k-points, on one structure close to the final one. With the two compared states relaxed and with the full k-points, this state lies 117 meV per Mn below parallel spins. The list leaves out further states, from −24 up."]}}